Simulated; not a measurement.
{"formula": "C10H8N2O2S2Sn", "space_group": "P-1", "property": "refractive index and optical absorption", "method": {"name": "r²SCAN+rVV10 by independent particles, moved to HSE06's gap, without excitons, local fields, phonons or spin–orbit coupling", "program": "dft", "known_error": "In our tests on three crystals of molecules or rare-gas atoms the refractive index was 6 to 9% too high, partly because their relaxed cells are denser than the measured ones."}, "notes": ["Local fields, which are strong in a molecule or a molecular ion, would lower the index most along its bonds, and can halve the birefringence, though they hardly changed a carbonate's.", "The onsets rest on HSE06's gap, which is too narrow in such crystals, and leave out excitons, which lower a real edge and so take back much of that error, or reverse it. In our two tests, that gap lay 0.3 and 0.4 eV above the measured edge of absorption.", "Coordinates of k are in the reciprocal axes of the conventional cell.", "The remaining notes are on the crystal's structure and ground state.", "In a crystal of molecules, the gap in r²SCAN+rVV10 was typically 35 to 45% narrower than by G₀W₀ in our tests."], "structure": {"cell": {"a": 7.351, "b": 7.522, "c": 11.357, "alpha": 87.73, "beta": 73.79, "gamma": 79.86}, "sites": [["N", "2i", 0.013, -0.001, 0.1429], ["N", "2i", 0.2734, 0.3761, 0.6183], ["H", "2i", 0.0479, 0.2579, 0.8332], ["H", "2i", 0.1883, 0.335, 0.3035], ["H", "2i", 0.2183, 0.6302, 0.3795], ["H", "2i", 0.2184, 0.0608, 0.4376], ["H", "2i", 0.2783, 0.1039, 0.6413], ["H", "2i", 0.2901, 0.6033, 0.1647], ["H", "2i", 0.4294, 0.1379, 0.1164], ["H", "2i", 0.4686, 0.1885, 0.8523], ["Sn", "2i", 0.2954, 0.6445, 0.8234], ["C", "2i", 0.0664, 0.8195, 0.1569], ["C", "2i", 0.1418, 0.116, 0.1242], ["C", "2i", 0.2149, 0.3449, 0.392], ["C", "2i", 0.2304, 0.5095, 0.4337], ["C", "2i", 0.2293, 0.1933, 0.4659], ["C", "2i", 0.252, 0.748, 0.1566], ["C", "2i", 0.258, 0.529, 0.5493], ["C", "2i", 0.26, 0.2127, 0.5781], ["C", "2i", 0.3287, 0.0449, 0.1287], ["C", "2i", 0.3854, 0.863, 0.1448], ["O", "2i", 0.1686, 0.9428, 0.8568], ["O", "2i", 0.3062, 0.3819, 0.7271], ["S", "2i", 0.0744, 0.3401, 0.093], ["S", "2i", 0.268, 0.7344, 0.6053]], "relaxed_in": "r²SCAN+rVV10", "starting_structure": "a measured one from the Crystallography Open Database"}, "values": {"refractive_index_at_long_wavelengths": 1.98, "electronic_permittivity": 3.93, "refractive_index_at_589_nm": 2.08, "refractive_index_at_589_nm_by_polarisation": {"at 52° from a": 1.92, "at 35° from c": 2.07, "nearly perpendicular to the ac plane": 2.23}, "birefringence_at_long_wavelengths": 0.255, "birefringence_at_589_nm": 0.302, "abbe_number": 13, "onset_of_direct_absorption_at_1_per_μm_eV": 3.45, "onset_above_band_gap_eV": 0.12, "onset_of_direct_absorption_at_10_per_μm_eV": 3.72, "direct_absorption_at_589_nm_per_μm": 0, "efficiency_of_an_ideal_solar_cell_0.5_μm_thick_by_direct_absorption_percent": 1.4}, "ground_state": {"method": "r²SCAN+rVV10", "program": "dft", "energy_above_hull_meV_per_atom": 358, "magnetic_order": "none"}, "notes_on_the_results": {"notes": ["Every transition is moved up by 0.70 eV, which makes the least direct gap 3.45 eV, as in HSE06. The band gap in HSE06 is 3.33 eV, and without phonons nothing is absorbed between the two.", "The transition across r²SCAN+rVV10's least direct gap, at a point near k = (0.12, 0.44, −0.27), is weak: its Kane energy 2|p|²/m is 0.17 eV, as a mean over polarisations. The first transition at that point whose mean Kane energy is 1 eV or more lies 1.10 eV higher.", "Some polarisation reaches 1 per μm at 3.45 eV, and at 3.58 eV all of them do, a spread of 0.13 eV. The first polarisation lies at 39° from c and the last perpendicular to the bc plane, 81° apart.", "Up to 10 eV, the mean ε₂, smoothed by 0.1 eV, has peaks of 6.1 at 4.9 eV and 3.3 at 6.9 eV."]}, "run_times": {"this_property": ["HSE06 single point with band energies (50 atoms, 18 k-points, bands at 8 k-points): 43 s on 32 vCPUs (Intel Xeon).", "r²SCAN+rVV10 single point with independent-particle optics (50 atoms, 32 k-points, 8-point k-mesh for the optics, 230 bands, k·p interpolation between the k-points): 53 s on 16 vCPUs (Intel Xeon).", "r²SCAN+rVV10 single point with independent-particle optics (50 atoms, 32 k-points, 1 k-point for the optics, 74 empty bands): 31 s on 16 vCPUs (Intel Xeon).", "Together these used 45 vCPU-minutes."]}}